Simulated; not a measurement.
{"material": "amorphous SiO₂/largely crystalline HfO₂ with an oxide layer of 75% Al and 25% Zr", "family": "dipole layers between amorphous silica and largely crystalline hafnia", "design": {"dopant": "Al", "codopant": "Zr", "share": 25}, "added_cations_1e14_per_cm2": {"Al": 5.44, "Zr": 1.81}, "method": "Learned potentials made this structure. NEP89 quenched the two films, and PET-MAD relaxed them, and then, with every mass set to 25 u, melted the middle of the stack at 5000 K, held it at 3200 K for 4.5 ps, cooled it to 1400 K in 9 ps and then to 100 K, and relaxed it. r²SCAN at 500 eV (PAW, Γ point, dipole correction) then relaxed it for up to 12 steps, towards 0.12 eV/Å. Atoms tagged 0 stayed where the potentials put them, and those tagged 2 moved as one body. The undoped stacks' and crystalline oxides' values were calculated beforehand in the DFT code, with the same PAW files. A threshold shift is the vacuum step of a blank, which is the same stack with a layer of HfO₂, less this stack's.", "check_against_measurements": "This method missed its check: for six elements, differences between mean shifts were 0.32 V off, where 0.25 was allowed and predicting no change gives 0.44. That supports a large change's direction, and not its size. The other quantities are unchecked. Measured with Al alone, in other stacks: +40 mV for each 10¹⁴/cm² (Suarez-Segovia et al., IEEE Electron Device Letters), and +0.12 V for 0.56 nm of its oxide (Zheng et al., IEEE Transactions on Electron Devices, 2022). No measured shift was compared for Zr.", "limits": "There is no silicon channel, gate metal or fixed charge, and the layer was put at the interface by hand. The potentials have no explicit long-range electrostatics. PET-MAD's energies favour large dipoles more than r²SCAN's do, so it probably exaggerates differences between layers. The slab's free faces can set its gap. The melt's height is fixed by an assumed volume for each oxide, which the added thickness mostly repeats.", "note": "This is one small glass. Its step scatters from glass to glass by 0.6 to 1.2 V, depending on the layer, so only the mean of many is a prediction. A state's shares are as the DFT code divides it among the atoms, and another division would give other shares.", "zero_of_the_shifts": "The blank only adds HfO₂ to HfO₂, which should shift nothing, yet its vacuum step lies 0.26 ± 0.05 V from that of the stack with no layer, for an unknown cause. So the zero of these shifts is unsure by about that much, and those from the blank were mostly more negative than the measured ones.", "threshold_shift_of_all_cells_V": {"mean": 0.137, "standard_error": 0.077, "cells": 126, "mean_from_the_stack_with_no_layer": 0.397}, "r2SCAN": {"vacuum_step_hafnia_less_silica_eV": -0.881, "slab_gap_eV": 4.256, "highest_filled_state_shares": {"Si": 0.0, "O": 0.95, "Hf": 0.05, "Al": 0.0, "Zr": 0.0}, "lowest_empty_state_shares": {"Si": 0.02, "O": 0.43, "Hf": 0.33, "Al": 0.02, "Zr": 0.19}, "threshold_shift_V": -0.512, "largest_force_left_eV_per_angstrom": 0.112, "dopants": {"Al": {"effective_coordination_number": 3.9, "oxygen_bond_angstrom": 1.75, "share_of_its_oxygens_on_Si": 0.33, "share_of_its_oxygens_on_Hf": 0.56}, "Zr": {"effective_coordination_number": 5.28, "oxygen_bond_angstrom": 2.084, "share_of_its_oxygens_on_Si": 0.1, "share_of_its_oxygens_on_Hf": 1.0}}, "Si_O_Si_bridges": 45, "oxygens_on_one_Si": 6, "O_O_bonds": 0}, "structure_from_the_learned_potentials": {"cell_angstrom": [10.5, 10.5, 29.0], "elements": "Si O O O O O O O O O Si Si O Si O O O O O Si O O Si Si Si O O Si O O O O O Si Si Si Si O O O Si O Si O O Si O Si O O O O O O O Si Si O O Si O Si Si O O Si O O O O O Si Hf Hf O Hf Hf O O O Hf O Hf O O O O O O O O O O O Hf Hf O O O O O O O O O O O Hf O O O Hf O Hf Hf O Hf O O Hf O Hf Hf O O Hf O O Hf O O Hf Hf O Hf O O O Hf O Hf O O Hf Al Zr O Al O O O O O O O Al O O O O Zr O Al Al Al", "tags": "010010000000111110100001100110100011110101010110101010110010011000011110111212122212222222211122112221121221121212111212122211122111212111121221111111111111111111111", "positions_angstrom": [[1.001, 0.464, 6.412], [0.406, 9.317, 10.389], [0.733, 9.462, 5.785], [10.414, 1.648, 6.07], [2.514, 8.713, 11.794], [9.079, 9.995, 8.749], [3.467, 5.588, 7.624], [7.79, 6.24, 5.424], [2.524, 7.428, 5.799], [0.857, 7.606, 7.737], [3.625, 1.691, 6.876], [9.263, 5.832, 6.007], [0.556, 9.576, 13.197], [3.246, 10.178, 11.647], [6.632, 3.809, 11.942], [8.794, 9.139, 18.02], [7.128, 6.458, 11.817], [1.061, 4.887, 7.974], [2.044, 0.712, 11.305], [0.24, 6.236, 8.367], [2.949, 3.075, 7.362], [9.174, 3.035, 8.104], [0.988, 7.881, 6.134], [7.773, 5.051, 11.424], [2.445, 4.223, 11.371], [4.939, 6.402, 5.476], [7.831, 2.153, 6.046], [9.937, 0.113, 13.713], [10.457, 6.269, 9.921], [4.55, 7.909, 7.556], [5.23, 2.021, 10.296], [6.599, 3.22, 8.104], [0.977, 0.293, 8.018], [2.572, 4.368, 8.236], [0.736, 1.641, 11.494], [0.014, 10.474, 9.303], [0.075, 5.985, 11.498], [7.606, 8.947, 10.573], [10.41, 6.859, 5.414], [6.064, 8.689, 12.539], [3.802, 6.824, 6.591], [7.856, 2.301, 10.293], [9.294, 2.764, 6.48], [7.842, 4.812, 9.829], [5.089, 1.95, 6.208], [6.543, 7.885, 11.231], [2.863, 4.197, 9.802], [7.906, 3.385, 9.081], [1.304, 3.116, 11.61], [3.947, 0.714, 8.109], [3.762, 4.133, 12.254], [9.305, 6.053, 7.631], [10.402, 1.362, 10.138], [6.349, 5.993, 7.586], [1.589, 5.529, 11.791], [6.557, 2.195, 11.239], [7.565, 9.588, 9.08], [6.233, 4.165, 5.649], [0.008, 7.429, 12.181], [6.339, 5.727, 5.979], [6.504, 0.295, 8.854], [4.975, 0.659, 9.378], [0.88, 8.745, 11.839], [2.498, 0.951, 5.964], [7.126, 8.416, 8.061], [6.422, 2.822, 6.517], [9.533, 4.225, 5.754], [9.311, 5.032, 11.966], [5.661, 7.358, 9.929], [6.579, 1.139, 12.399], [4.318, 10.096, 10.415], [5.906, 7.376, 8.291], [1.525, 2.431, 19.426], [8.653, 3.22, 19.227], [10.481, 0.487, 15.247], [8.814, 7.041, 23.157], [5.421, 8.698, 19.33], [1.811, 8.295, 21.573], [3.521, 9.257, 19.913], [1.814, 0.32, 21.768], [3.563, 9.707, 22.056], [5.313, 8.295, 21.575], [5.917, 5.479, 18.754], [0.066, 5.891, 23.581], [3.563, 3.084, 23.528], [8.814, 5.568, 21.771], [0.064, 8.331, 23.53], [5.312, 3.044, 21.571], [7.059, 3.083, 23.527], [7.063, 8.333, 23.532], [3.565, 0.644, 23.581], [5.48, 9.703, 17.668], [3.382, 1.688, 19.589], [7.168, 1.795, 19.508], [3.564, 4.456, 22.056], [0.064, 9.706, 22.059], [3.221, 9.015, 16.059], [5.292, 7.758, 15.508], [0.064, 3.083, 23.526], [7.062, 0.644, 23.586], [1.814, 3.046, 21.572], [7.192, 9.6, 19.995], [0.02, 4.205, 19.894], [3.564, 5.893, 23.584], [7.415, 4.303, 17.635], [8.813, 8.295, 21.575], [5.315, 0.32, 21.767], [1.77, 0.013, 16.28], [5.049, 2.815, 17.331], [5.312, 5.57, 21.768], [6.911, 7.114, 19.372], [7.063, 9.706, 22.061], [10.18, 1.692, 19.712], [1.815, 7.04, 23.155], [5.146, 2.488, 19.409], [9.948, 4.179, 17.238], [6.222, 3.653, 15.929], [8.812, 0.319, 21.772], [4.527, 7.051, 18.472], [5.314, 1.791, 23.155], [9.277, 6.387, 18.04], [8.813, 1.791, 23.156], [5.313, 7.041, 23.157], [7.062, 5.894, 23.581], [1.29, 9.653, 17.888], [2.577, 3.242, 16.362], [5.555, 5.559, 16.7], [0.064, 0.644, 23.582], [1.815, 1.793, 23.155], [3.036, 5.167, 15.925], [10.364, 9.489, 20.003], [1.662, 8.49, 19.402], [7.062, 4.457, 22.056], [4.459, 4.364, 19.57], [0.064, 4.456, 22.056], [5.718, 10.491, 14.816], [7.152, 4.394, 20.009], [1.395, 1.733, 17.392], [8.873, 7.816, 19.459], [1.816, 5.571, 21.765], [0.622, 5.542, 18.458], [3.56, 8.334, 23.527], [8.813, 3.045, 21.573], [3.647, 6.867, 16.665], [4.44, 1.141, 14.318], [9.81, 2.462, 15.997], [5.109, 2.766, 14.328], [5.203, 4.075, 13.131], [8.857, 1.734, 17.623], [8.047, 6.252, 15.526], [8.056, 3.114, 15.31], [0.298, 6.975, 19.846], [10.234, 1.421, 12.769], [1.974, 6.994, 17.898], [5.906, 5.132, 14.268], [6.733, 10.137, 13.317], [8.431, 10.119, 13.736], [3.22, 1.33, 15.579], [2.039, 4.013, 18.234], [1.015, 3.246, 15.243], [8.745, 0.268, 19.1], [3.873, 0.268, 12.975], [5.009, 9.411, 16.032], [8.639, 5.337, 16.819], [6.382, 6.456, 15.288]]}, "structure_after_r2SCAN": {"cell_angstrom": [10.5, 10.5, 29.0], "elements": "Si O O O O O O O O O Si Si O Si O O O O O Si O O Si Si Si O O Si O O O O O Si Si Si Si O O O Si O Si O O Si O Si O O O O O O O Si Si O O Si O Si Si O O Si O O O O O Si Hf Hf O Hf Hf O O O Hf O Hf O O O O O O O O O O O Hf Hf O O O O O O O O O O O Hf O O O Hf O Hf Hf O Hf O O Hf O Hf Hf O O Hf O O Hf O O Hf Hf O Hf O O O Hf O Hf O O Hf Al Zr O Al O O O O O O O Al O O O O Zr O Al Al Al", "tags": "010010000000111110100001100110100011110101010110101010110010011000011110111212122212222222211122112221121221121212111212122211122111212111121221111111111111111111111", "positions_angstrom": [[1.001, 0.464, 6.412], [0.428, 9.312, 10.387], [0.733, 9.462, 5.785], [10.414, 1.648, 6.07], [2.554, 8.723, 11.793], [9.079, 9.995, 8.749], [3.467, 5.588, 7.624], [7.79, 6.24, 5.424], [2.524, 7.428, 5.799], [0.857, 7.606, 7.737], [3.625, 1.691, 6.876], [9.263, 5.832, 6.007], [0.61, 9.589, 13.193], [3.279, 10.191, 11.653], [6.668, 3.814, 11.917], [8.942, 9.242, 17.911], [7.18, 6.466, 11.781], [1.061, 4.887, 7.974], [2.075, 0.714, 11.286], [0.24, 6.236, 8.367], [2.949, 3.075, 7.362], [9.174, 3.035, 8.104], [0.988, 7.881, 6.134], [7.811, 5.049, 11.415], [2.471, 4.223, 11.364], [4.939, 6.402, 5.476], [7.831, 2.153, 6.046], [9.987, 0.123, 13.709], [10.466, 6.29, 9.922], [4.55, 7.909, 7.556], [5.244, 2.03, 10.291], [6.599, 3.22, 8.104], [0.977, 0.293, 8.018], [2.572, 4.368, 8.236], [0.767, 1.642, 11.481], [0.018, 10.467, 9.304], [0.106, 5.993, 11.497], [7.617, 8.95, 10.567], [10.41, 6.859, 5.414], [6.09, 8.683, 12.534], [3.802, 6.824, 6.591], [7.872, 2.292, 10.277], [9.294, 2.764, 6.48], [7.873, 4.813, 9.819], [5.089, 1.95, 6.208], [6.563, 7.884, 11.223], [2.878, 4.185, 9.793], [7.906, 3.385, 9.081], [1.337, 3.115, 11.608], [3.947, 0.714, 8.109], [3.802, 4.145, 12.225], [9.305, 6.053, 7.631], [10.425, 1.359, 10.131], [6.349, 5.993, 7.586], [1.622, 5.535, 11.767], [6.579, 2.195, 11.228], [7.565, 9.588, 9.08], [6.233, 4.165, 5.649], [0.057, 7.431, 12.191], [6.339, 5.727, 5.979], [6.504, 0.295, 8.854], [4.982, 0.665, 9.378], [0.92, 8.75, 11.839], [2.498, 0.951, 5.964], [7.126, 8.416, 8.061], [6.422, 2.822, 6.517], [9.533, 4.225, 5.754], [9.349, 5.031, 11.961], [5.668, 7.359, 9.929], [6.621, 1.129, 12.374], [4.344, 10.098, 10.416], [5.906, 7.376, 8.291], [1.647, 2.54, 19.329], [8.781, 3.31, 19.148], [10.555, 0.545, 15.211], [8.952, 7.125, 23.07], [5.556, 8.758, 19.256], [1.948, 8.379, 21.486], [3.66, 9.327, 19.84], [1.951, 0.404, 21.68], [3.7, 9.791, 21.97], [5.45, 8.379, 21.488], [6.054, 5.56, 18.661], [0.204, 5.975, 23.494], [3.7, 3.168, 23.441], [8.951, 5.652, 21.684], [0.201, 8.415, 23.442], [5.449, 3.128, 21.484], [7.197, 3.167, 23.44], [7.2, 8.417, 23.445], [3.702, 0.728, 23.494], [5.571, 9.793, 17.613], [3.507, 1.792, 19.483], [7.312, 1.881, 19.406], [3.701, 4.54, 21.969], [0.201, 9.79, 21.972], [3.318, 9.091, 15.984], [5.414, 7.846, 15.454], [0.201, 3.167, 23.439], [7.2, 0.728, 23.499], [1.951, 3.13, 21.484], [7.344, 9.671, 19.899], [0.149, 4.304, 19.798], [3.701, 5.977, 23.497], [7.576, 4.413, 17.544], [8.95, 8.379, 21.488], [5.453, 0.404, 21.68], [1.876, 0.104, 16.215], [5.216, 2.914, 17.256], [5.45, 5.654, 21.681], [7.053, 7.194, 19.273], [7.2, 9.79, 21.974], [10.311, 1.794, 19.621], [1.952, 7.124, 23.068], [5.281, 2.567, 19.337], [10.112, 4.317, 17.086], [6.378, 3.744, 15.854], [8.95, 0.403, 21.685], [4.659, 7.119, 18.403], [5.451, 1.875, 23.068], [9.416, 6.51, 17.929], [8.95, 1.875, 23.069], [5.45, 7.125, 23.07], [7.199, 5.978, 23.494], [1.473, 9.817, 17.867], [2.707, 3.336, 16.281], [5.678, 5.638, 16.614], [0.201, 0.728, 23.495], [1.952, 1.877, 23.068], [3.159, 5.26, 15.836], [10.488, 9.578, 19.912], [1.799, 8.58, 19.328], [7.199, 4.541, 21.969], [4.593, 4.443, 19.481], [0.202, 4.54, 21.969], [5.806, 10.542, 14.766], [7.282, 4.474, 19.92], [1.497, 1.856, 17.291], [9.002, 7.925, 19.363], [1.953, 5.655, 21.678], [0.746, 5.652, 18.368], [3.697, 8.418, 23.44], [8.95, 3.129, 21.486], [3.769, 6.948, 16.588], [4.544, 1.196, 14.278], [9.961, 2.576, 15.896], [5.206, 2.822, 14.287], [5.243, 4.129, 13.104], [9.008, 1.847, 17.529], [8.142, 6.298, 15.406], [8.194, 3.189, 15.207], [0.422, 7.068, 19.766], [10.263, 1.42, 12.747], [2.109, 7.101, 17.827], [5.982, 5.211, 14.181], [6.797, 10.132, 13.294], [8.492, 10.101, 13.712], [3.344, 1.398, 15.545], [2.16, 4.12, 18.143], [1.177, 3.314, 15.113], [8.887, 0.369, 18.993], [3.908, 0.305, 12.967], [5.098, 9.482, 15.989], [8.782, 5.453, 16.719], [6.478, 6.534, 15.197]]}, "run_times": ["melt and quench of 2 cells with the learned potential PET-MAD, 64 runs (165 atoms): 2,112 to 6,407 s each on 4 vCPUs (AMD EPYC, Intel Xeon).", "r²SCAN relaxation, 128 runs (165 atoms): 99 to 1,020 s each on 16 vCPUs (AMD EPYC, Intel Xeon).", "HSE06 single point, 3 runs (165 atoms): 383 to 416 s each on 16 vCPUs (AMD EPYC)."]}